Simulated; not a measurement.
{"formula": "Ba2PbAs2O6", "space_group": "R-3m", "property": "effective masses", "method": {"name": "r²SCAN without spin–orbit coupling or phonons, as the bare bands' conductivity masses, averaged over each edge's carriers at 300 K", "program": "The DFT code and BoltzTraP2 26.3.1", "known_error": "Without spin–orbit coupling, masses in compounds of Tl, Pb, Bi, Po or At can be far off, and in our tests on two lead chalcogenides were about four times the measured ones or more."}, "notes": ["A carrier's mass is the harmonic mean over directions.", "The distance to the next band is the least at one k-point, among the states within 0.1 eV of the edge.", "Spin–orbit coupling on its heavy atoms can change the masses markedly.", "Coordinates of k are in the reciprocal axes of the conventional cell.", "The remaining notes are on the crystal's structure and ground state.", "The gap in r²SCAN is typically 20 to 30% too narrow, by our tests.", "With spin–orbit coupling a gap in r²SCAN is usually too narrow, so it needn't be nearer the real one than the gap without."], "values": {"electron_mass_mₑ": 1.1, "electron_masses_by_direction_mₑ": {"in the ab plane": 1.3, "along c": 0.79}, "electron_density_of_states_mass_mₑ": 3.6, "effective_density_of_conduction_states_at_300_K_per_cm3": 1.7e+20, "conduction_bottom_at": "near k = (0.25, 0, 0.01)", "distance_to_the_next_conduction_band_eV": 0.01, "hole_mass_mₑ": 2.2, "hole_masses_by_direction_mₑ": {"in the ab plane": 7.8, "along c": 0.91}, "hole_density_of_states_mass_mₑ": 9.0, "effective_density_of_valence_states_at_300_K_per_cm3": 6.8e+20, "valence_top_at": "near k = (0.06, 0.24, 1.5)", "distance_to_the_next_valence_band_eV": 0.23}, "structure": {"cell": {"a": 5.777, "c": 19.78}, "sites": [["Ba", "6c", 0, 0, 0.2035], ["Pb", "3a", 0, 0, 0], ["As", "6c", 0, 0, 0.3896], ["O", "18h", 0.1581, 0.8419, 0.5717]], "relaxed_in": "r²SCAN", "starting_structure": "a calculated one from the Alexandria database"}, "ground_state": {"method": "r²SCAN", "program": "dft", "energy_above_hull_meV_per_atom": 80, "magnetic_order": "none"}, "run_times": {"this_property": ["r²SCAN single point with band energies, 3 runs (11 atoms, 4×4×4 k-mesh): from 9 s (bands at 15 k-points) to 15 s (bands at 32 k-points) on 4 vCPUs (Intel Xeon), summing to 34 s.", "r²SCAN single point with band energies, 4 runs (11 atoms, 4×4×4 k-mesh): from 4 s (bands at 216 k-points) to 33 s (bands at 320 k-points) on 16 vCPUs, summing to 55 s.", "BoltzTraP2, band interpolation and Boltzmann transport (11 atoms, 6 bands, 467 irreducible k-points): 14 s on 4 vCPUs (AMD EPYC).", "Together these used 18 vCPU-minutes."]}}